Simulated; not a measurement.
{"formula": "HfZr6Nb", "space_group": "Amm2", "property": "electric field gradients and quadrupole couplings", "method": {"name": "r²SCAN", "program": "dft", "known_error": "In our tests on 74 crystals, 83 quadrupole couplings of various elements lay typically 10% from the measured ones, and within 25% four times in five, though small ones can be far off."}, "notes": ["The gradients are for atoms at rest. Vzz is the tensor's principal value of largest size. A coupling is the size of eQVzz/h, for the isotope's tabulated quadrupole moment Q (Stone, IAEA, INDC(NDS)-0833, 2021). A site's number counts its element's sites in the structure's order.", "Spin–orbit coupling is left out, which can move the gradients at and beside Hf. In our tests it moved some heavy elements' by next to nothing, and Bi's in Bi₂Se₃ by over half."], "caution": "Some of these results are doubtful; see the notes after them.", "values": {"sites": {"Hf": {"Vzz_1e21_V_per_m2": -5.61, "asymmetry": 0.2, "isotope": "177Hf", "quadrupole_coupling_size_MHz": 457, "highest_NQR_line_MHz": 97.5}, "Zr1": {"Vzz_1e21_V_per_m2": -2.17, "asymmetry": 0.74, "isotope": "91Zr", "quadrupole_coupling_size_MHz": 9.22, "highest_NQR_line_MHz": 2.55}, "Zr2": {"Vzz_1e21_V_per_m2": -3.56, "asymmetry": 0.37, "isotope": "91Zr", "quadrupole_coupling_size_MHz": 15.1, "highest_NQR_line_MHz": 4.43}, "Zr3": {"Vzz_1e21_V_per_m2": 4.35, "asymmetry": 0.83, "isotope": "91Zr", "quadrupole_coupling_size_MHz": 18.5, "highest_NQR_line_MHz": 5.03}, "Zr4": {"Vzz_1e21_V_per_m2": 2.64, "asymmetry": 0.93, "isotope": "91Zr", "quadrupole_coupling_size_MHz": 11.2, "highest_NQR_line_MHz": 3.0}, "Nb": {"Vzz_1e21_V_per_m2": 2.97, "asymmetry": 0.52, "Vzz_axis": "along b", "isotope": "93Nb", "quadrupole_coupling_size_MHz": 23.0, "highest_NQR_line_MHz": 3.75}}}, "structure": {"cell": {"a": 4.741, "b": 7.973, "c": 9.519}, "sites": [["Hf", "2a", 0, 0, 0], ["Zr", "2b", 0.5, 0, 0.2112], ["Zr", "2b", 0.5, 0, 0.7714], ["Zr", "4d", 0, 0.221, 0.271], ["Zr", "4e", 0.5, 0.2147, 0.4995], ["Nb", "2a", 0, 0, 0.5578]], "relaxed_in": "r²SCAN", "starting_structure": "a calculated one from the Alexandria database"}, "ground_state": {"method": "r²SCAN", "program": "dft", "energy_above_hull_meV_per_atom": 89, "magnetic_order": "none"}, "notes_on_the_results": {"notes": ["By Löwdin's projections, Nb's d orbitals hold 4.52 electrons, and dxy + dx²−y² − (dxz + dyz)/2 − dz² is −0.01, with z along the axis of Vzz. These counts move charge from anions to cations, so they compare only between sites with like neighbours, and to about 0.03 electron. A positive imbalance makes Vzz more positive, but uneven p orbitals, which aren't counted, often outweigh it.", "At Hf, Zr1, Zr2, Zr3 and Zr4, a coarser mesh of k-points may change the gradient by up to a quarter, or by 0.04 × 10²¹ V/m² where it is small.", "Where the asymmetry is near 1, Vzz's sign and axis say little."]}, "run_times": {"this_property": ["r²SCAN single point with electric field gradients, 2 runs (8 atoms): 21 s (1,024 k-points) and 39 s (2,178 k-points) on 16 vCPUs (AMD EPYC).", "r²SCAN single point (8 atoms, 512 k-points): 69 s on 4 vCPUs (Intel Xeon).", "Together these used 21 vCPU-minutes."]}}